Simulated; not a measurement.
{"formula": "NaPbGaF6", "space_group": "P312", "property": "refractive index and optical absorption", "method": {"name": "r²SCAN with spin–orbit coupling, by independent particles, with the shift that would give HSE06's gap without the coupling, and without excitons, local fields or phonons", "program": "dft", "known_error": "In our tests it missed 15 measured gaps of compounds of Tl, Pb or Bi by 0.4 eV on average, mostly too low, and eight refractive indices were 4% too high."}, "notes": ["Each transition is smeared by 0.1 eV, which limits how well an onset is placed.", "In our tests on five halides of Tl or Pb, HSE06's gap with the coupling was 0.4 to 1.0 eV narrower than the measured one.", "The remaining notes are on the crystal's structure and ground state.", "Without spin–orbit coupling, the gap in r²SCAN of a halide of Tl or Pb is typically about 10% too narrow.", "With spin–orbit coupling a gap in r²SCAN is usually too narrow, so it needn't be nearer the real one than the gap without."], "structure": {"cell": {"a": 5.51, "c": 5.064}, "sites": [["Na", "1a", 0, 0, 0], ["Pb", "1d", "1/3", "2/3", 0.5], ["Ga", "1e", "2/3", "1/3", 0], ["F", "6l", 0.3801, 0.0521, 0.7871]], "relaxed_in": "r²SCAN", "starting_structure": "a calculated one from the Alexandria database"}, "values": {"refractive_index_at_long_wavelengths": 1.56, "electronic_permittivity": 2.43, "refractive_index_at_589_nm": 1.58, "birefringence_at_long_wavelengths": 0.001, "birefringence_at_589_nm": 0.002, "abbe_number": 42, "onset_of_direct_absorption_at_1_per_μm_eV": 5.81, "onset_above_band_gap_eV": 0.05, "onset_of_direct_absorption_at_10_per_μm_eV": 6.12, "direct_absorption_at_589_nm_per_μm": 0, "efficiency_of_an_ideal_solar_cell_0.5_μm_thick_by_direct_absorption_percent": 0.0}, "ground_state": {"method": "r²SCAN", "program": "dft", "energy_above_hull_meV_per_atom": 16, "magnetic_order": "none"}, "notes_on_the_results": {"notes": ["Every transition is moved up by 0.97 eV, which without the coupling would make the least direct gap 6.49 eV, as in HSE06. The coupling narrows r²SCAN's least direct gap by 0.68 eV, to 4.85 eV, which the shift makes 5.81 eV. It narrows r²SCAN's band gap by 0.49 eV, and the same change turns the 6.25 eV in HSE06 into 5.76 eV.", "The polarisations' onsets lie close together: their spread, from where one reaches 1 per μm to where all do, is 0.07 eV.", "Up to 13 eV, the mean ε₂, smoothed by 0.1 eV, has peaks of 2.5 at 6.6 eV, 3.6 at 8.2 eV, 1.9 at 9.8 eV and 0.97 at 11.7 eV.", "Without the coupling, by the same functional and shift, absorption would reach 1 per μm at 6.50 eV, which is 0.25 eV above its band gap of 6.25 eV; the spread between polarisations would be 0.12 eV; the index at 589 nm would be 1.56; the Abbe number would be 48.0; a film's efficiency would be 0.0%."]}, "run_times": {"this_property": ["r²SCAN single point (9 atoms, 80 k-points): 8 s on 4 vCPUs (Intel Xeon).", "HSE06 single point with band energies (9 atoms, 4×4×4 k-mesh, bands at 2 k-points): 20 s on 16 vCPUs (Intel Xeon).", "r²SCAN+SOC single point with band energies (9 atoms, 80 k-points, with a search for the band edges over many further k-points): 6 s on 16 vCPUs (Intel Xeon).", "r²SCAN+SOC single point with independent-particle optics (9 atoms, 5×5×5 k-mesh, 25×25×25 k-mesh for the optics, 140 bands): 14 min on 16 vCPUs (Intel Xeon).", "r²SCAN single point with independent-particle optics (9 atoms, 5×5×5 k-mesh, 25×25×25 k-mesh for the optics, 70 bands): 1.8 min on 16 vCPUs (Intel Xeon).", "r²SCAN single point with independent-particle optics (9 atoms, 150 k-points, 70 bands, k·p interpolation between the k-points): 40 s on 4 vCPUs (Intel Xeon).", "Together these used 4.4 vCPU-hours."]}}